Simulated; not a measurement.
{"formula": "C5H4NO3PSn", "space_group": "P2_1/c", "property": "band gap under pressure", "method": {"name": "r²SCAN+rVV10, from cells of slightly less and more volume with the shape and atoms relaxed, at 0 K", "program": "dft", "known_error": "In our tests of r²SCAN on nine mostly stiff crystals without moments, the gap's dE/d ln V was on average 1.0 eV from the measured one and its dE/dP 7 meV per GPa, though a soft crystal's error per GPa can be many times that."}, "notes": ["The slopes leave out spin–orbit coupling, which can change them.", "The remaining notes are on the crystal's structure and ground state.", "The gap in r²SCAN+rVV10 is typically 20 to 30% too narrow, by our tests."], "caution": "Some of these results are doubtful; see the notes after them.", "values": {"gap_slope_with_pressure_meV_per_GPa": null, "gap_slope_with_log_volume_eV": null, "least_direct_gap_slope_with_log_volume_eV": null, "hydrostatic_bulk_modulus_GPa": null}, "structure": {"cell": {"a": 4.932, "b": 10.772, "c": 13.93, "beta": 93.43}, "sites": [["N", "4e", 0.0938, 0.1105, 0.2534], ["H", "4e", 0.0234, 0.7155, 0.7936], ["H", "4e", 0.2453, 0.5593, 0.7961], ["H", "4e", 0.3797, 0.6149, 0.4405], ["H", "4e", 0.4194, 0.069, 0.8319], ["Sn", "4e", 0.2261, 0.6524, 0.1129], ["C", "4e", 0.1144, 0.208, 0.1954], ["C", "4e", 0.2608, 0.0144, 0.2437], ["C", "4e", 0.3014, 0.2154, 0.1248], ["C", "4e", 0.4491, 0.011, 0.1733], ["C", "4e", 0.4699, 0.113, 0.1133], ["P", "4e", 0.3257, 0.1462, 0.5525], ["O", "4e", 0.1621, 0.1695, 0.4573], ["O", "4e", 0.2096, 0.0432, 0.6133], ["O", "4e", 0.3741, 0.6309, 0.9649]], "relaxed_in": "r²SCAN+rVV10", "starting_structure": "a measured one from the Crystallography Open Database"}, "ground_state": {"method": "r²SCAN+rVV10", "program": "dft", "energy_above_hull_meV_per_atom": 174, "band_gap_eV": 3.07, "band_gap_with_spin_orbit_eV": 3.07, "magnetic_order": "none"}, "notes_on_the_results": {"notes": ["Under pressure the cell's shape doesn't follow smoothly, so the numbers that follow may be far off, and don't count as results. With 2% less and more volume (steps of 0.02 in ln V), and the shape and atoms relaxed, the pressure changes by +0.14 and −0.07 GPa, which is a bulk modulus of 5.2 GPa. Each 1% of volume changes a by 0.16%, b by 0.01% and c by 0.80%, and the angles too. The r²SCAN+rVV10 gap changes by −6 meV when squeezed and by 0 meV when stretched, so dE/d ln V is 0.17 eV and dE/dP is −32.0 meV per GPa. The least direct gap changes by +2 meV when squeezed and by −2 meV when stretched, so its dE/d ln V is −0.10 eV and its dE/dP is 18.3 meV per GPa."]}, "run_times": {"this_property": ["r²SCAN+rVV10 relaxation in a fixed cell, 9 runs (60 atoms, 48 k-points): from 17 s (1 step) to 3.5 min (8 steps) on 16 vCPUs, summing to 20 min.", "r²SCAN+rVV10 single point with band energies, 3 runs (60 atoms, 16 k-points): from 13 s (bands at 28 k-points) to 27 s (bands at 43 k-points) on 16 vCPUs, summing to 56 s.", "Together these used 5.5 vCPU-hours."]}}